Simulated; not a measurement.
{"formula": "Ag9InAl2", "space_group": "P4/mmm", "property": "plasma frequency and Fermi velocity", "method": {"name": "r²SCAN", "program": "The DFT code and BoltzTraP2 26.3.1", "known_error": "In our tests on 28 metals, its plasma frequencies missed the measured ones by 13% in the median and were mostly too high, most of all in the magnets Fe and FeSn, at 1.7 and 2.6 times the measured."}, "notes": ["BoltzTraP2 interpolated the bands from 4224 irreducible k-points. The sums over the Fermi surface are at 300 K, without spin–orbit coupling. The plasma frequency is Drude's, unscreened. All electrons are taken to have one mean free path λ, which isn't calculated. Correlations that make electrons heavier are left out."], "structure": {"cell": {"a": 4.116, "c": 12.183}, "sites": [["Ag", "1a", 0, 0, 0], ["Ag", "2e", 0, 0.5, 0.5], ["Ag", "2g", 0, 0, 0.338], ["Ag", "4i", 0, 0.5, 0.1761], ["In", "1c", 0.5, 0.5, 0], ["Al", "2h", 0.5, 0.5, 0.3375]], "relaxed_in": "r²SCAN", "starting_structure": "a calculated one from the Alexandria database"}, "values": {"plasma_frequency_eV": 7.84, "rms_fermi_velocity_1e5_m_per_s": 12.0, "resistivity_times_mean_free_path_1e-16_ohm_m2": 9.97, "lowest_plasma_frequency_eV": 7.69, "highest_plasma_frequency_eV": 7.91, "resistivity_times_mean_free_path_along_best_axis_1e-16_ohm_m2": 9.84, "resistivity_times_mean_free_path_along_worst_axis_1e-16_ohm_m2": 10.2}, "ground_state": {"method": "r²SCAN", "program": "dft", "energy_above_hull_meV_per_atom": 36, "magnetic_order": "none"}, "notes_on_the_results": {"notes": ["The plasma frequency is 7.91 eV in the ab plane and 7.69 along c, with a root mean square of 7.84. On their own k-mesh, these sums have 0.28 states per eV and atom at the Fermi level.", "The resistivity times λ is 9.84 × 10⁻¹⁶ Ω m² in the ab plane and 10.2 along c, with a harmonic mean of 9.97."]}, "run_times": {"this_property": ["r²SCAN single point with band energies (12 atoms, 256 k-points, bands at 50 k-points): 39 s on 4 vCPUs (Intel Xeon).", "r²SCAN single point with band energies, 17 runs (12 atoms, 256 k-points): from 17 s (bands at 105 k-points) to 40 s (bands at 704 k-points) on 16 vCPUs, summing to 8.2 min.", "BoltzTraP2, band interpolation and Boltzmann transport, 5 runs (12 atoms, 8 bands): from 13 s (50 irreducible k-points) to 28 s (1,632 irreducible k-points) on 4 vCPUs (AMD EPYC), summing to 82 s.", "BoltzTraP2, band interpolation and Boltzmann transport (12 atoms, 8 bands, 4,224 irreducible k-points): 88 s on 32 vCPUs (Intel Xeon).", "Together these used 3.1 vCPU-hours."]}}